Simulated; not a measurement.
{"formula": "SbF3", "space_group": "Ama2", "property": "relaxed structure and ground state", "method": {"name": "optB88-vdW", "program": "VASP 6.6.1", "in_general": "The crystal is relaxed with density functional theory in VASP, a plane-wave PAW code, using optB88-vdW, a nonlocal van der Waals functional, with spin. DFT starts from a learned potential's guess (PET-MAD or PET-OMat) where that lies near the starting structure, and from the starting structure too where the guess goes far. A few collinear magnetic orders are tried wherever a moment survives, and the relaxation keeps the starting symmetry unless such an order lowers it. All this is at 0 K, for perfectly ordered crystals, without zero-point energy, spin–orbit coupling or a Hubbard U. VASP gives the energies, forces and stresses, and our own optimiser moves the atoms and the cell, with the stress corrected for the finite cutoff."}, "structure": {"cell": {"a": 7.209, "b": 7.363, "c": 4.817}, "sites": [["Sb", "4b", 0.25, 0.2109, 0], ["F", "4b", 0.25, 0.4671, 0.1514], ["F", "8c", 0.0681, 0.3059, 0.7193]], "relaxed_in": "optB88-vdW", "starting_structure": "a measured one from the Crystallography Open Database", "before_relaxation": {"space_group": "Ama2", "cell": {"a": 7.26, "b": 7.46, "c": 4.95}, "sites": [["Sb", "4b", 0.25, 0.2138, 0], ["F", "4b", 0.25, 0.4474, 0.153], ["F", "8c", 0.0685, 0.294, 0.7398]]}}, "values": {"volume_Å3_per_atom": 15.98, "density_g_per_cm3": 4.64, "formation_energy_eV_per_atom": -2.451, "band_gap_eV": 4.62, "least_direct_gap_eV": 4.86, "magnetic_order": "none"}, "measured": ["Measured at an unlisted temperature: a = 7.260 Å, b = 7.460 Å and c = 4.950 Å (Journal of the Chemical Society A: Inorganic, Physical, Theoretical, page 2751, 1970; COD 1527327). The relaxed volume is 4.6% smaller. In the measured cell, the relaxed fractional coordinates put every atom within 0.16 Å of its measured place. One Sb atom's 3 nearest F in the measured crystal lie at a mean of 1.92 Å, and in the relaxed one the same atoms lie at a mean of 2.01 Å. Either the calculation or the measurement may be at fault, since published coordinates are often much less sure than the cell."], "notes_on_the_results": {"notes": ["Relaxed SbF₃: space group Ama2, 8 atoms in the primitive cell, 15.98 Å³ per atom, 4.64 g/cm³", "Neighbours: Sb has 6 F (3 at 2.01 to 2.02 and 3 at 2.46 to 2.53 Å) [SbF₃ trigonal pyramid]. F1 has 2 Sb at 2.02 and 2.46 Å (158° apart). F2 has 2 Sb at 2.01 and 2.53 Å (149° apart).", "The strongest bonds, judged by their lengths, form chains, and the shortest contact between those is Sb–F at 2.53 Å.", "Formation energy: −2.451 eV per atom, from rhombohedral Sb (space group R-3m) and F₂ molecules.", "Magnetism: no moments survive from a start with parallel spins.", "Band gap (optB88-vdW): 4.62 eV, indirect, from a point near k = (0.25, 1, 0) to Γ. The least direct gap is 4.86 eV, at a point near k = (0.26, 0.84, 0). Here k is in the reciprocal axes of the conventional cell."]}, "run_times": {"this_calculation": ["VASP, optB88-vdW single point (8 atoms, 48 k-points, spin-polarised, light settings): 36 s on 16 vCPUs (Intel Xeon).", "The learned potential PET-OMat, finite-difference Hessian to precondition DFT's relaxation, 2 runs (8 atoms): 9 to 11 s each on 4 vCPUs (AMD EPYC).", "VASP, optB88-vdW relaxation, 2 runs (8 atoms): 2.2 min (48 k-points, 6 steps) and 2.8 min (144 k-points, 3 steps) on 16 vCPUs.", "VASP, optB88-vdW single point with band energies (8 atoms, 96 k-points, bands at 114 k-points): 2.0 min on 16 vCPUs (AMD EPYC).", "Together these used 2.1 vCPU-hours."]}}